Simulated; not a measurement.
{"formula": "CaIrAsO6", "space_group": "P-31c", "property": "phonon spectrum", "method": {"name": "harmonic phonons by finite displacements in r²SCAN", "program": "Our DFT code for the forces and phonopy 4.13 for the interpolation, with our own scripts for the force constants and sums", "known_error": "In our tests of r²SCAN, 11 of 136 crystals with a measured structure had an imaginary mode, and in 7 crystals whose lowest mode was at 20i to 73i cm⁻¹, VASP's lay within 9 cm⁻¹ of it."}, "notes": ["The force constants are from frozen waves at 4 distinct wavevectors, on a superlattice that is at least 10 Å across.", "The zone's boundary is listed only where a wave doubles the cell.", "The dispersion's lines are in the reciprocal axes of the conventional cell, and run from Γ up to the wave that doubles the primitive cell. A point with * is interpolated, which is least sure for the lowest branches, and can make a real mode imaginary. Without the LO–TO splitting, its longitudinal modes may be too low at ζ = 0, and any interpolated point is less sure.", "A negative frequency is an imaginary one.", "The values leave out spin–orbit coupling.", "The remaining notes are on the crystal's structure and ground state.", "With spin–orbit coupling a gap in r²SCAN is usually too narrow, so it needn't be nearer the real one than the gap without.", "The magnetic orders were compared without spin–orbit coupling, which is strong on Ir, and can change which is lowest.", "r²SCAN can choose the wrong magnetic order, or give one to a crystal that really has none."], "caution": "Some of these results are doubtful; see the notes after them.", "structure": {"cell": {"a": 5.041, "c": 10.016}, "sites": [["Ca", "2b", 0, 0, 0], ["Ir", "2c", "1/3", "2/3", 0.25], ["As", "2d", "2/3", "1/3", 0.25], ["O", "12i", 0.017, 0.3803, 0.6464]], "relaxed_in": "r²SCAN", "starting_structure": "a calculated one from the Alexandria database"}, "values": {"has_imaginary_modes": true, "most_imaginary_frequency_cm-1": -109, "most_imaginary_at": "M", "highest_frequency_cm-1": 723, "optical_frequencies_at_gamma_cm-1": [65, 65, 96, 170, 170, 179, 183, 186, 186, 205, 229, 229, 232, 247, 247, 277, 285, 286, 301, 312, 312, 314, 314, 333, 333, 343, 343, 431, 431, 440, 440, 519, 519, 529, 529, 543, 550, 578, 578, 581, 581, 625, 627, 660, 681, 683, 683, 689, 689, 720, 723], "frequencies_at_zone_boundary_cm-1": {"M": [-109, -95, 74, 80, 87, 125, 141, 148, 166, 172, 177, 179, 185, 195, 209, 215, 229, 234, 247, 255, 270, 272, 286, 299, 308, 313, 360, 363, 379, 388, 454, 455, 455, 461, 504, 506, 546, 546, 546, 549, 572, 582, 597, 610, 612, 632, 638, 638, 675, 677, 691, 696, 705, 709], "L": [-104, -104, 77, 77, 103, 103, 151, 151, 163, 163, 176, 176, 195, 195, 211, 211, 228, 228, 254, 254, 272, 272, 297, 297, 306, 306, 362, 362, 384, 384, 455, 455, 458, 458, 505, 505, 546, 546, 548, 548, 576, 576, 603, 603, 620, 620, 640, 640, 677, 677, 693, 693, 706, 706], "A": [44, 44, 44, 44, 68, 68, 178, 178, 178, 178, 180, 180, 219, 219, 238, 238, 238, 238, 280, 280, 296, 296, 313, 313, 313, 313, 339, 339, 339, 339, 435, 435, 435, 435, 524, 524, 524, 524, 548, 548, 579, 579, 579, 579, 626, 626, 671, 671, 686, 686, 686, 686, 721, 721]}, "dispersion_cm-1": {"(ζ, 0, 0)": {"ζ = 0": [0, 0, 0, 65, 65, 96, 170, 170, 179, 183, 186, 186, 205, 229, 229, 232, 247, 247, 277, 285, 286, 301, 312, 312, 314, 314, 333, 333, 343, 343, 431, 431, 440, 440, 519, 519, 529, 529, 543, 550, 578, 578, 581, 581, 625, 627, 660, 681, 683, 683, 689, 689, 720, 723], "ζ = 1/4*": [8, 48, 72, 84, 115, 124, 137, 142, 171, 173, 176, 176, 199, 209, 217, 224, 227, 237, 252, 261, 279, 288, 299, 304, 305, 310, 350, 357, 362, 371, 446, 447, 448, 449, 517, 525, 531, 535, 538, 543, 576, 579, 585, 586, 630, 635, 638, 674, 676, 680, 690, 694, 708, 717], "ζ = 1/2": [-109, -95, 74, 80, 87, 125, 141, 148, 166, 172, 177, 179, 185, 195, 209, 215, 229, 234, 247, 255, 270, 272, 286, 299, 308, 313, 360, 363, 379, 388, 454, 455, 455, 461, 504, 506, 546, 546, 546, 549, 572, 582, 597, 610, 612, 632, 638, 638, 675, 677, 691, 696, 705, 709]}, "(ζ, ζ, 0)": {"ζ = 0": [0, 0, 0, 65, 65, 96, 170, 170, 179, 183, 186, 186, 205, 229, 229, 232, 247, 247, 277, 285, 286, 301, 312, 312, 314, 314, 333, 333, 343, 343, 431, 431, 440, 440, 519, 519, 529, 529, 543, 550, 578, 578, 581, 581, 625, 627, 660, 681, 683, 683, 689, 689, 720, 723], "ζ = 1/3*": [64, 70, 87, 87, 95, 95, 148, 148, 160, 160, 170, 170, 193, 196, 199, 214, 214, 217, 233, 233, 280, 280, 306, 308, 308, 311, 352, 352, 382, 390, 442, 444, 475, 475, 512, 512, 514, 515, 553, 553, 587, 587, 595, 606, 606, 611, 651, 651, 674, 674, 697, 697, 705, 706], "ζ = 1/2": [-109, -95, 74, 80, 87, 125, 141, 148, 166, 172, 177, 179, 185, 195, 209, 215, 229, 234, 247, 255, 270, 272, 286, 299, 308, 313, 360, 363, 379, 388, 454, 455, 455, 461, 504, 506, 546, 546, 546, 549, 572, 582, 597, 610, 612, 632, 638, 638, 675, 677, 691, 696, 705, 709]}, "(0, 0, ζ)": {"ζ = 0": [0, 0, 0, 65, 65, 96, 170, 170, 179, 183, 186, 186, 205, 229, 229, 232, 247, 247, 277, 285, 286, 301, 312, 312, 314, 314, 333, 333, 343, 343, 431, 431, 440, 440, 519, 519, 529, 529, 543, 550, 578, 578, 581, 581, 625, 627, 660, 681, 683, 683, 689, 689, 720, 723], "ζ = 1/4*": [23, 23, 37, 59, 59, 88, 173, 173, 179, 182, 184, 184, 209, 228, 231, 231, 245, 245, 277, 284, 290, 300, 312, 312, 314, 314, 335, 335, 342, 342, 433, 433, 438, 438, 521, 521, 528, 528, 545, 550, 579, 579, 580, 580, 625, 627, 664, 679, 684, 684, 688, 688, 721, 722], "ζ = 1/2": [44, 44, 44, 44, 68, 68, 178, 178, 178, 178, 180, 180, 219, 219, 238, 238, 238, 238, 280, 280, 296, 296, 313, 313, 313, 313, 339, 339, 339, 339, 435, 435, 435, 435, 524, 524, 524, 524, 548, 548, 579, 579, 579, 579, 626, 626, 671, 671, 686, 686, 686, 686, 721, 721]}}, "density_of_states": {"bin_width_cm-1": 40, "percent_of_modes": [1, 2, 5, 5, 10, 8, 5, 10, 4, 4, 0, 7, 3, 8, 7, 5, 6, 8, 0], "percent_imaginary": 1.9}, "mean_frequency_cm-1": null, "zero_point_energy_meV_per_atom": null, "vibrational_entropy_J_per_K_mol_atoms": null, "isochoric_heat_capacity_J_per_K_mol_atoms": null}, "ground_state": {"method": "r²SCAN", "program": "our DFT code", "energy_above_hull_meV_per_atom": 50, "magnetic_order": "antiferromagnetic", "kind_of_order_is_decided_in_this_method": false}, "notes_on_the_results": {"notes": ["With so small a gap the electrons are smeared by 0.15 eV, as a metal's are, which can put some of them across it.", "The band gap in r²SCAN is too small for Born charges, so the LO–TO splitting is left out near Γ, and the top of each band of modes may be too low. So may the highest frequency, and any gap between the bands may be too wide or not be real.", "There are imaginary modes at 2 of the 4 wavevectors that were calculated. The lowest calculated mode is 109i cm⁻¹ at M. It has 40% of its kinetic energy on O, 32% on As and 27% on Ir. O moves furthest. So the crystal would distort at 0 K, unless zero-point motion prevents it. Heat can make such a structure stable, which harmonic phonons can't show.", "The sums over the modes don't count as values, since they need every mode to be real. With every imaginary mode, which is 1.9% of all, taken as a real one of the same size, the sums over the zone give a mean frequency of 380 cm⁻¹, a zero-point energy of 70.7 meV per atom, and at 298 K an entropy of 18.7 and a heat capacity of 18.5 J/(K·mol of atoms). The lowest gap in the spectrum runs from 314 to 333 cm⁻¹.", "The forces are those of its calculated antiferromagnetic order at 0 K.", "The remaining notes are on the crystal's structure and ground state.", "The magnetic order is undecided, since the lowest states are too close to rank with confidence.", "Without a U, the gap in r²SCAN of a compound with moments on an open d shell can be several times too narrow.", "By the formula's charges, its Ir has four 5d electrons, and in an octahedron spin–orbit coupling usually leaves such an ion with no moment (J = 0). So the real crystal may well have no moments on Ir, and no order of them. In our tests K₂OsBr₆ and Ba₂YIrO₆ kept their moments even with the coupling, though both are really non-magnetic (Warzanowski et al., doi:10.1103/PhysRevB.108.125120, 2023; and Hammerath et al., arXiv:1707.06027, 2017)."]}, "run_times": {"this_property": ["Our DFT code, r²SCAN single point, 48 runs (spin-polarised): from 32 s (18 atoms, 216 k-points) to 2.0 min (36 atoms, 108 k-points) on 16 vCPUs, summing to 63 min.", "phonopy, phonon spectrum and thermal properties from given force constants (18 atoms): 3 s on 4 vCPUs (AMD EPYC).", "phonopy, phonon density of states from given force constants (18 atoms): 3 s on 4 vCPUs (AMD EPYC).", "phonopy, phonon dispersion from given force constants (18 atoms): 1 s on 4 vCPUs (AMD EPYC).", "Together these used 17 vCPU-hours."]}}